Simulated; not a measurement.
{"formula": "Ba2LaInSe5", "space_group": "Cmc2_1", "property": "piezoelectric response", "method": {"name": "r²SCAN+rVV10, from the Berry phases and stresses of strained cells, the Born charges and the vibrations at Γ, at 0 K, with the response to a field in r²SCAN", "program": "dft", "known_error": "In our tests of r²SCAN on three crystals like wurtzite, d₃₃ was 2 to 20% from the measured one, and a soft crystal's coefficients, or those whose electrons' and atoms' parts largely cancel, can be much further off."}, "notes": ["The coefficients are the independent ones of one domain, in Voigt's notation, with x along a and y in the plane of a and b. e is for a held strain, and d for a free crystal. Both change sign in the inverted crystal.", "The remaining notes are on the crystal's structure and ground state.", "The gap in r²SCAN+rVV10 is typically 20 to 30% too narrow, by our tests."], "values": {"largest_longitudinal_e_C_per_m2": 0.22, "largest_longitudinal_d_pC_per_N": 6.2, "largest_shear_d_pC_per_N": 13.5, "size_of_hydrostatic_d_pC_per_N": 2.4, "largest_longitudinal_g_mV_m_per_N": 50.8, "largest_thickness_coupling_k2_percent": 0.7, "largest_shear_thickness_coupling_k2_percent": 1.8, "largest_clamped_film_e31f_C_per_m2": 0.29, "largest_harvesting_figure_GPa": 0.77, "e_C_per_m2": {"e15": 0.05, "e24": 0.18, "e31": -0.02, "e32": 0.25, "e33": -0.09}, "d_pC_per_N": {"d15": 1.6, "d24": 9.6, "d31": -0.6, "d32": 8.9, "d33": -5.9}, "elastic_constants_GPa": {"C11": 85.8, "C12": 25.0, "C13": 31.8, "C22": 47.5, "C23": 27.3, "C33": 53.7, "C44": 18.5, "C55": 33.2, "C66": 23.7}}, "structure": {"cell": {"a": 4.371, "b": 19.093, "c": 13.319}, "sites": [["Ba", "4a", 0, 0.1147, 0], ["Ba", "4a", 0, 0.1285, 0.3655], ["La", "4a", 0, 0.2103, 0.6643], ["In", "4a", 0, 0.4501, 0.2454], ["Se", "4a", 0, 0.0451, 0.6343], ["Se", "4a", 0, 0.291, 0.015], ["Se", "4a", 0, 0.3175, 0.3191], ["Se", "4a", 0, 0.3615, 0.6805], ["Se", "4a", 0, 0.4945, 0.9179]], "relaxed_in": "r²SCAN+rVV10", "starting_structure": "a calculated one from the Alexandria database"}, "ground_state": {"method": "r²SCAN+rVV10", "program": "dft", "energy_above_hull_meV_per_atom": 3, "magnetic_order": "none"}, "notes_on_the_results": {"notes": ["The longitudinal e is largest in size along (x, y, z) = (0.00, 0.84, 0.54), at +0.22 C/m². Of that, −0.13 comes from the electrons with the atoms held, and +0.35 from the atoms' shifts.", "A plate's most nearly longitudinal thickness vibration has a coupling k² of up to 0.7%, with the plate's normal along (x, y, z) = (0.00, 0.87, 0.50). Along it, the static permittivity with the cell held is 13.7, and the stiffness against stretching is 54 GPa. A shear thickness vibration's k² is up to 1.8%, with the normal along (x, y, z) = (0.00, 0.53, 0.85). Its motion is along (x, y, z) = (0.00, 0.83, −0.56), with an e of 0.17 C/m² in size and a stiffness at zero field of 12.9 GPa. The static permittivity along that normal is 13.1.", "In a film that its substrate holds in the plane, the transverse coefficient e₃₁,f, which is the charge on its faces for a stretch in the plane, is up to 0.29 C/m² in size, with the film's normal along c. With that normal, e₃₁,f is +0.29 C/m² for a stretch along (x, y, z) = (0.00, 1.00, 0.00), against +0.04 for one across that. Of the +0.29, −0.05 comes from the electrons with the atoms held, and +0.34 from the atoms' shifts, to which the vibration at 121 cm⁻¹ (72% Se and 15% Ba, by kinetic energy) gives +0.20. The harvesting figure e₃₁,f²/ε is up to 0.77 GPa, with the normal along c, where the film's relative permittivity is 12.8.", "In size, the largest longitudinal d is 6.2 pC/N, along (x, y, z) = (0.00, 0.86, 0.50). The largest voltage coefficient g of a plate with electrodes on its faces, which is d over the free crystal's permittivity, both along its normal, is 50.8 mV m/N, along c. The largest shear coefficient of any cut is 13.5 pC/N in size, with the field along (x, y, z) = (0.00, 0.52, 0.85), and the shear in a plane that contains the field. The hydrostatic coefficient, which is the polarisation that an equal pressure on all sides gives, is 2.4 pC/N in size. For a field along the polar axis, in whichever sense gives the larger result, the least of the three principal strain coefficients is −5.9 pC/N."]}, "run_times": {"this_property": ["r²SCAN+rVV10 finite-difference Γ-point phonons with their ground state (18 atoms, 81 k-points): 16 min on 16 vCPUs (Intel Xeon).", "r²SCAN DFPT permittivity and Born charges with their ground state (18 atoms, 81 k-points, further k-points of its own for the field's response): 3.5 min on 16 vCPUs (Intel Xeon).", "r²SCAN+rVV10 single point with Berry-phase polarisation, 7 runs (18 atoms, 192 k-points): 31 to 92 s each on 16 vCPUs, summing to 7.2 min.", "Together these used 7.2 vCPU-hours."]}}